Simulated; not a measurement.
{"formula": "Y2ScInS6", "space_group": "R3", "property": "orbital make-up of the electronic states", "method": {"name": "r²SCAN, with Löwdin's projections of the states", "program": "our DFT code", "known_error": "In our tests on 61 crystals, our DFT code and VASP agreed within 0.05 eV on a centre and 1 point on a share nine times in ten, but another choice of orbitals often changes a share by 10 to 60% of itself, and typically moves a centre by 0.1 eV, or by 0.3 for an early metal's d and 0.7 for a metal's p."}, "notes": ["Our DFT code projects the states on free atoms' orbitals, made orthogonal by Löwdin's method, and our own script averages over energy, so counts and shares are approximate.", "A shell's centre is the mean energy of the middle 80% of its filled states, over all its element's atoms, and its marks are the means around their 10% and 90% points. Its count includes its share of the bonds, so a formally empty shell has one too.", "Energies are from the valence-band top, and states are counted down to −17 eV. A shell may have gaps between its marks, so its centre is a mean and needn't be a level. Weight in a distant band can pull a mark far out, and the centre too.", "The shares of the highest filled and the lowest empty state are means over any states that are degenerate with them. Those within 0.3 eV can differ, since a flatter band nearby can outweigh that state.", "The rest of the states lies in shells that aren't named, such as most elements' outer s, or in no orbital, as between the atoms. Most metals' empty p shells aren't projected on, so their neighbours' counts and shares take in part of that weight.", "The d shells of Y and Sc are wide enough to take in part of the neighbours' states, so their weight in the filled states can be too high.", "These states are calculated without spin–orbit coupling, which would split In 5p.", "The remaining notes are on the crystal's structure and ground state.", "The gap in r²SCAN is typically 20 to 30% too narrow, by our tests."], "values": {"filled_shells": {"Y 4d": {"electrons_per_atom": 1.6, "centre_eV": null, "lower_mark_eV": null, "upper_mark_eV": -0.9}, "Sc 3d": {"electrons_per_atom": 1.6, "centre_eV": null, "lower_mark_eV": null, "upper_mark_eV": -0.8}, "In 5s": {"electrons_per_atom": 0.9, "centre_eV": -6.02, "lower_mark_eV": -12.1, "upper_mark_eV": -3.5}, "In 5p": {"electrons_per_atom": 1.5, "centre_eV": null, "lower_mark_eV": null, "upper_mark_eV": -1.7}, "S 3p": {"electrons_per_atom": 4.8, "centre_eV": -1.7, "lower_mark_eV": -3.5, "upper_mark_eV": -0.4}}, "shares_within_0.3_eV_of_the_valence_band_top_percent": {"S 3p": 93, "Y 4d": 3, "Sc 3d": 1, "the rest": 2}, "shares_within_0.3_eV_of_the_conduction_band_bottom_percent": {"Sc 3d": 33, "In 5s": 26, "S 3p": 16, "Y 4d": 16, "In 5p": 1, "the rest": 8}, "shares_of_the_highest_filled_state_percent": {"S 3p": 94, "Y 4d": 2, "In 5s": 1, "Sc 3d": 1, "In 5p": 1, "the rest": 2}, "shares_of_the_lowest_empty_state_percent": {"Sc 3d": 36, "In 5s": 25, "S 3p": 15, "Y 4d": 15, "In 5p": 1, "the rest": 8}}, "structure": {"cell": {"a": 6.731, "c": 17.961}, "sites": [["Y", "3a", 0, 0, 0], ["Y", "3a", 0, 0, 0.4954], ["Sc", "3a", 0, 0, 0.6978], ["In", "3a", 0, 0, 0.2024], ["S", "9b", 0.0415, 0.348, 0.7683], ["S", "9b", 0.0427, 0.684, 0.2684]], "relaxed_in": "r²SCAN", "starting_structure": "a calculated one from the Alexandria database"}, "ground_state": {"method": "r²SCAN", "program": "our DFT code", "energy_above_hull_meV_per_atom": 52, "magnetic_order": "none"}, "notes_on_the_results": {"notes": ["Part of Y 4d lies far down, among the s bands, which pull its lower mark down to −11.4 eV, and can pull its centre too, which comes out at −3.24 eV, so neither is given as a value.", "Part of Sc 3d lies far down, among the s bands, which pull its lower mark down to −8.4 eV, and can pull its centre too, which comes out at −2.26 eV, so neither is given as a value.", "Part of In 5p lies far down, among the s bands, which pull its lower mark down to −11.7 eV, and can pull its centre too, which comes out at −5.85 eV, so neither is given as a value."]}, "run_times": {"this_property": ["Our DFT code, r²SCAN single point with density of states (10 atoms, 5×5×5 k-mesh, 10×10×10 k-mesh for the density of states): 27 s on 16 vCPUs (AMD EPYC)."]}}